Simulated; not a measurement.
{"film": "amorphous In–Zn oxide (In:Zn = 1:1)", "defect": "one H in an oxygen vacancy", "method": "Plane-wave PAW DFT in VASP 6.6.1, with the potentials In_d, Ga_d_GW, Zn, O and H, at 450 eV, in a periodic amorphous cell of about 72 metal atoms, made self-consistent at the one k-point (¼, ¼, ¼). Each run begins with a rough one in PBEsol, which in a charged cell gives a BRMIX warning, as it starts from neutral atoms. Every run is a single point at a structure that r²SCAN relaxed in our DFT code, in a cell that a learned potential had quenched. A defect's structure is a minimum from a search about one site. It needn't be the lowest there, nor its charge the stable one. The cell has one defect for about 100 O, and a uniform background cancels any charge. Its O are matched to the perfect film's by the least movement, which also names any vacant site, and a distance from the defect is from the nearest of that site and its H. r²SCAN and LAK are meta-GGAs, and HSE06 is a screened hybrid. A quadrupole coupling, as NMR sees it, is C_Q = eQV_zz/h, where V_zz is the largest principal value in size of the electric field gradient at the nucleus, with the atoms at rest and no spin. η is that tensor's asymmetry, from 0 to 1, and near 1 the sign of C_Q means little. Q is 2.85783 for ²H, −25.58 for ¹⁷O, 772 for ¹¹⁵In, 107 for ⁷¹Ga and 122 for ⁶⁷Zn, in mb (Pyykkö, Mol. Phys. 116, 1328, 2018), the last good to 8%. The cores are frozen, so their polarisation is left out. The atoms described are any H, any hydroxyl's O, the nearest metal to any H on metal and, where electrons are trapped, the nearby metal or pair of metals whose spheres gain most s electrons in r²SCAN. Beside an H, those must also match the metals that hold the electrons in our DFT code. If that leaves no O or no metal, the most changed one is added, which is that within 4 Å whose 1s level the defect moves most, up or down. In, Ga and Zn count as bonded to O within 2.65, 2.35 and 2.5 Å, and to H within 2.45, 2.2 and 2.25, and H to O within 1.3.", "film's_making": "The film is modelled by 7 cubic, periodic and stoichiometric cells of 162 atoms, with no surface and no hydrogen of their own. A learned potential cooled each from a melt, at 10 K/ps from 1,900 to 700 K, at no pressure. 5 more of this film's cells were dropped for beginning to crystallise. r²SCAN relaxed the cells to zero pressure, though a cube keeps a shear stress of about 1 GPa, and aged them: it put a vacancy (neutral, and +2) or a proton at each O, or a hydride beside each metal atom, relaxed, undid that and relaxed again, and kept any form that was over 0.04 eV lower with no O–O or metal–metal bond. A wider search can still find lower ones. A sputtered or ALD film isn't made so, and its structure may differ.", "known_errors": "Against PySCF's r²SCAN with all electrons in 11 small molecules, the gradients at In, Ga and Zn were on average 10 to 12% too small with the usual potentials, and 2 to 4% with semicore ones, which free the next s and p shells. With either they were about 4% too small at O, and 3% too large at H. In four cells of amorphous InGaZnO₄, semicore potentials raised In's by 10%, Ga's by 9% and Zn's by 4%. No value here is corrected for that. In five defects' cells with the usual potentials, a cutoff of 600 eV or four k-points moved an element's in r²SCAN by under 1% on average. No larger cell was tried, and no second code has repeated a film.", "lab_check": "Against seven measured couplings of Zn, Ga and O in crystalline oxides and hydroxides, r²SCAN's median miss was 20%, which misses our bar of 15%, LAK's 20% and HSE06's 18%. r²SCAN's were 20 to 26% too small at three Ga, 43% at the one Zn, and up to 17% too large at three O. With semicore potentials, which we tried afterwards, its median miss was 18%. We found none at In or H, or in a film.", "series": "Quadrupole couplings: single H atoms in oxygen vacancies in amorphous In–Zn oxide (In:Zn = 1:1)", "cell": {"name": "cell 1, site 87", "atoms_with_no_defect": "In36 Zn36 O90", "side_Å": 12.82, "film's_density_g/cm³": 6.32}, "charge": "−1", "hydrogen_is": "H on metal", "metals_about_the_vacant_site_in_the_perfect_film": "In2Zn", "atoms_within_4_Å_of_the_defect_or_described_below,_by_their_numbers_in_this_cell,_xyz_in_Å": "the vacant site: -0.34 -1.31 1.74; H 161: 0.00 0.00 0.00; Zn 69: -0.62 0.32 1.67; Zn 63: 0.35 -0.97 -1.30; In 25: 0.64 -2.44 2.58; In 8: -1.86 -2.09 0.96; O 149: -2.26 0.49 0.47; O 108: 1.08 1.38 1.85; O 73: 0.20 2.15 -1.42; O 84: 2.31 -0.71 -1.02; O 80: -0.47 -2.65 -0.60; Zn 56: 1.17 2.43 0.20; O 93: -1.42 0.68 3.45; In 4: -1.87 2.19 -0.79; O 125: 2.47 -1.44 3.07; O 144: 0.31 -1.90 4.75; O 127: -2.11 -3.84 2.35; O 135: -0.36 -0.77 -3.22; O 104: -3.73 -1.29 1.94; O 102: 2.09 -3.62 1.12; Zn 67: 2.66 0.37 2.41; Zn 59: -0.65 1.13 -3.27; Zn 46: -3.30 -0.07 3.34; Zn 50: 2.82 0.85 -2.11; O 152: -2.37 1.24 -2.52; O 79: 0.88 -4.45 3.39; Zn 51: 1.65 -3.51 -0.69; In 3: -1.05 -0.40 5.41; O 141: -3.18 -3.44 -0.07", "about_this_form": ["A wider search in r²SCAN has since found a lower form at this site and charge.", "In r²SCAN this form's highest filled level lies over the conduction edge or within 0.3 eV of it, so in a larger cell the band may take its electrons.", "Its H is bonded as at charge +1, and metals nearby trap the two further electrons. Except in Ga-rich films with no In, such forms nearly always lie over their site's form at +1 in HSE06, even with the Fermi level at the conduction edge."], "nuclei": [{"nucleus": "²H of atom 161", "is": "an H on metal", "neighbours_(and_how_many_O_each_metal_has)": "Zn at 1.66 Å (3 O), Zn at 1.81 Å (3 O); nearest O at 2.36 and 2.55 Å", "C_Q_MHz": {"r²SCAN": 0.068, "LAK": 0.07, "HSE06": 0.072}, "η": {"r²SCAN": 0.11, "LAK": 0.12, "HSE06": 0.11}}, {"nucleus": "¹⁷O of atom 149", "is": "the most changed O within 4 Å", "neighbours_(and_how_many_O_each_metal_has)": "Zn at 2.04 Å (3 O), In at 2.10 Å (6 O), In at 2.15 Å (5 O)", "from_the_defect_Å": 2.36, "in_the_perfect_film": "Zn at 2.03 Å (4 O), In at 2.17 Å (5 O), In at 2.20 Å (6 O), In at 2.41 Å (6 O)", "moved_from_there_Å": 0.19, "in_the_perfect_film_in_r²SCAN": {"C_Q_MHz": 3.98, "η": 0.81}, "C_Q_MHz": {"r²SCAN": 4.86, "LAK": 4.46, "HSE06": 5.14}, "η": {"r²SCAN": 0.36, "LAK": 0.39, "HSE06": 0.35}}, {"nucleus": "⁶⁷Zn of atom 63", "is": "the nearest metal to an H on metal", "neighbours": "O at 1.99, 2.00 and 2.06 Å; H at 1.66 Å; nearest metal Zn at 2.91 Å", "from_the_defect_Å": 1.66, "in_the_perfect_film": "O at 1.93, 1.93, 2.02 and 2.10 Å; nearest metal Zn at 2.85 Å", "moved_from_there_Å": 0.43, "in_the_perfect_film_in_r²SCAN": {"C_Q_MHz": 24.8, "η": 0.81}, "C_Q_MHz": {"r²SCAN": 11.7, "LAK": 12.1, "HSE06": 12.0}, "η": {"r²SCAN": 0.73, "LAK": 0.71, "HSE06": 0.71}}, {"nucleus": "¹¹⁵In of atom 25", "is": "a metal with a share of the trapped electrons", "neighbours": "O at 2.14, 2.18, 2.25 and 2.38 Å; nearest metal In at 3.00 Å", "from_the_defect_Å": 1.71, "in_the_perfect_film": "O at 1.99, 2.10, 2.11, 2.22 and 2.23 Å; nearest metal Zn at 3.03 Å", "moved_from_there_Å": 0.29, "s_electrons_gained_in_r²SCAN": 0.13, "in_the_perfect_film_in_r²SCAN": {"C_Q_MHz": -258, "η": 0.11}, "C_Q_MHz": {"r²SCAN": -225, "LAK": -245, "HSE06": -242}, "η": {"r²SCAN": 0.45, "LAK": 0.41, "HSE06": 0.42}}], "other_atoms_within_4_Å": {"columns": "the atom (and its neighbours), its distance from the defect in Å, C_Q in MHz in the perfect film in r²SCAN, the same here in r²SCAN, LAK and HSE06, and η here in r²SCAN", "rows": ["Zn 69 (3 O and 1 H, was 4 O) 1.66 11.3 29.4 29.4 29.6 0.31", "In 8 (4 O, was 6 O) 1.88 320 239 243 255 0.43", "O 108 (Zn4) 2.55 1.97 -1.11 -1.04 -1.18 0.67", "O 73 (InZn3) 2.59 3.23 3.73 3.53 3.88 0.28", "O 84 (Zn4, was Zn3) 2.62 4.51 3.49 3.36 3.55 0.84", "O 80 (In2Zn2, was In2Zn) 2.70 3.99 -3.04 -2.74 -3.25 0.79", "Zn 56 (4 O) 2.70 15.4 -16.7 -17.1 -17.5 0.83", "O 93 (In2Zn2) 2.84 -1.16 1.47 1.41 1.52 0.50", "In 4 (5 O) 2.99 147 140 138 147 0.22", "O 125 (In3Zn) 3.11 1.48 -2.00 -1.88 -2.05 0.69", "O 144 (In4) 3.13 -0.88 -0.66 -0.68 -0.68 0.52", "O 127 (In2Zn2) 3.14 -2.93 -3.04 -2.81 -3.34 0.69", "O 135 (Zn4) 3.34 1.16 1.60 1.56 1.62 0.42", "O 104 (In2Zn2) 3.40 2.74 -2.28 -2.22 -2.36 0.45", "O 102 (In2Zn2) 3.41 -1.87 1.34 1.25 1.39 0.41", "Zn 67 (4 O) 3.51 22.4 20.7 21.0 21.1 0.59", "Zn 59 (4 O) 3.52 47.3 43.7 44.0 44.4 0.33", "Zn 46 (4 O) 3.59 -19.9 -20.7 -21.1 -21.8 0.48", "Zn 50 (4 O) 3.62 27.1 29.4 30.0 29.7 0.22", "O 152 (InZn2) 3.67 4.14 3.92 3.46 4.20 0.69", "O 79 (In2Zn2) 3.75 -2.25 -2.44 -2.33 -2.47 0.37", "Zn 51 (5 O, was 4 O) 3.83 -33.8 -37.8 -38.2 -40.0 0.33", "In 3 (6 O) 3.84 -159 -191 -188 -200 0.80", "O 141 (In2Zn) 3.98 5.13 5.13 4.87 5.31 0.33"]}, "run_times": ["r²SCAN ground state, with core levels and field gradients, in VASP, 2 runs (162 atoms): 546 to 657 s each on 16 vCPUs (Intel Xeon).", "LAK ground state, with core levels and field gradients, in VASP (162 atoms): 819 s on 16 vCPUs (AMD EPYC).", "HSE06 ground state, with core levels and field gradients, in VASP (162 atoms): 2,681 s on 16 vCPUs (AMD EPYC)."]}